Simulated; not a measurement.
{"formula": "OsSb2", "space_group": "Pnnm", "property": "phonon spectrum", "method": {"name": "harmonic phonons by finite displacements in r²SCAN", "program": "The DFT code for the forces and phonopy 4.13 for the interpolation, with our own scripts for the force constants and sums", "known_error": "In our tests of r²SCAN on insulators without moments, the highest optical frequency at Γ, without any longitudinal shift, was typically 1.3% from the measured one (91 crystals) and the entropy at 298 K 1.2% (62), with nine in ten within about 6 and 4%, but one soft polar mode was 30% too low."}, "notes": ["The force constants are from frozen waves at 9 distinct wavevectors, on a superlattice that is at least 12 Å across.", "The LO–TO splitting is from Born charges and ε∞ found by perturbation theory with r²SCAN.", "The optical frequencies at Γ are without the shift of the longitudinal modes.", "The sums over the modes are given whether or not the crystal survives to each temperature, and leave out anharmonicity and thermal expansion.", "An instability between the calculated wavevectors could be missed, as could a weak one to a uniform strain.", "The Debye temperature is that of a Debye spectrum with the same mean frequency, and can lie far from the usual one, which rests on the sound waves.", "The dispersion's lines are in the reciprocal axes of the conventional cell, and run from Γ up to the wave that doubles the primitive cell. A point with * is interpolated, which is least sure for the lowest branches, and can make a real mode imaginary. At ζ = 0 the longitudinal modes have their shift for that direction.", "Wavevectors q are in the reciprocal axes of the conventional cell.", "The values leave out spin–orbit coupling."], "caution": "The crystal's structure or ground state is in some doubt; see the notes after the results.", "values": {"has_imaginary_modes": false, "highest_frequency_cm-1": 238, "optical_frequencies_at_gamma_cm-1": [99, 113, 114, 118, 125, 141, 151, 155, 160, 180, 193, 207, 207, 216, 232], "highest_longitudinal_frequency_at_gamma_cm-1": 238, "frequencies_at_zone_boundary_cm-1": {"q = (0, 1/2, 0)": [59, 59, 79, 79, 118, 118, 118, 118, 136, 136, 147, 147, 202, 202, 209, 209, 230, 230], "q = (1/2, 0, 1/2)": [71, 71, 101, 101, 134, 134, 168, 168, 182, 182, 184, 184, 194, 194, 208, 208, 209, 209], "q = (1/2, 0, 0)": [77, 77, 87, 87, 114, 114, 116, 116, 134, 134, 146, 146, 198, 198, 213, 213, 235, 235], "q = (1/2, 1/2, 0)": [81, 81, 86, 86, 111, 111, 112, 112, 145, 145, 146, 146, 204, 204, 214, 214, 223, 223], "q = (0, 0, 1/2)": [84, 84, 129, 129, 137, 137, 144, 144, 178, 178, 189, 189, 190, 190, 201, 201, 219, 219], "q = (1/2, 1/2, 1/2)": [94, 94, 105, 105, 133, 133, 135, 135, 191, 191, 196, 196, 198, 198, 202, 202, 211, 211], "q = (0, 1/2, 1/2)": [101, 101, 112, 112, 134, 134, 157, 157, 179, 179, 192, 192, 195, 195, 198, 198, 213, 213]}, "dispersion_cm-1": {"(ζ, 0, 0)": {"ζ = 0": [0, 0, 0, 99, 113, 114, 118, 131, 141, 151, 155, 165, 180, 193, 207, 216, 232, 238], "ζ = 1/8*": [21, 25, 34, 98, 113, 115, 118, 127, 140, 151, 154, 160, 183, 196, 205, 217, 232, 238], "ζ = 1/4*": [42, 48, 67, 95, 113, 116, 116, 117, 141, 150, 151, 151, 190, 201, 202, 218, 233, 237], "ζ = 3/8*": [61, 69, 88, 94, 103, 113, 115, 119, 140, 142, 143, 149, 195, 199, 208, 216, 234, 236], "ζ = 1/2": [77, 77, 87, 87, 114, 114, 116, 116, 134, 134, 146, 146, 198, 198, 213, 213, 235, 235]}, "(0, ζ, 0)": {"ζ = 0": [0, 0, 0, 99, 113, 118, 120, 125, 141, 151, 160, 162, 180, 193, 207, 207, 232, 235], "ζ = 1/8*": [15, 22, 33, 95, 114, 117, 118, 125, 141, 151, 158, 159, 183, 196, 206, 208, 232, 234], "ζ = 1/4*": [29, 44, 65, 86, 108, 116, 118, 125, 143, 150, 151, 152, 189, 201, 206, 208, 231, 233], "ζ = 3/8*": [44, 63, 73, 88, 101, 117, 118, 126, 141, 142, 145, 149, 196, 205, 206, 209, 230, 231], "ζ = 1/2": [59, 59, 79, 79, 118, 118, 118, 118, 136, 136, 147, 147, 202, 202, 209, 209, 230, 230]}, "(0, 0, ζ)": {"ζ = 0": [0, 0, 0, 99, 113, 114, 118, 125, 141, 155, 160, 180, 193, 207, 207, 214, 216, 232], "ζ = 1/8*": [31, 41, 57, 112, 118, 121, 126, 130, 149, 156, 162, 179, 191, 205, 205, 214, 216, 229], "ζ = 1/4*": [55, 74, 100, 120, 127, 132, 137, 145, 164, 166, 172, 178, 189, 201, 201, 208, 218, 222], "ζ = 3/8*": [72, 89, 121, 125, 132, 140, 141, 146, 174, 178, 182, 185, 188, 195, 199, 204, 218, 219], "ζ = 1/2": [84, 84, 129, 129, 137, 137, 144, 144, 178, 178, 189, 189, 190, 190, 201, 201, 219, 219]}}, "density_of_states": {"bin_width_cm-1": 20, "percent_of_modes": [0, 0, 1, 5, 8, 12, 13, 11, 7, 17, 19, 4]}, "mean_frequency_cm-1": 155, "mean_frequency_by_element_cm-1": {"Os": 145, "Sb": 161}, "debye_temperature_of_the_mean_frequency_K": 298, "widest_gap_cm-1": 0, "zero_point_energy_meV_per_atom": 28.9, "vibrational_free_energy_meV_per_atom": {"50 K": 28, "100 K": 25, "200 K": 6, "298 K": -25, "600 K": -161, "1000 K": -402}, "vibrational_entropy_J_per_K_mol_atoms": {"50 K": 2.9, "100 K": 11.2, "200 K": 25.0, "298 K": 34.2, "600 K": 51.2, "1000 K": 63.8}, "isochoric_heat_capacity_J_per_K_mol_atoms": {"50 K": 7.1, "100 K": 16.6, "200 K": 22.3, "298 K": 23.7, "600 K": 24.6, "1000 K": 24.8}, "isochoric_specific_heat_at_298_K_J_per_g_K": 0.164, "mean_on_site_force_constant_N_per_m": {"Os": 257, "Sb": 202}, "rms_displacement_along_one_axis_at_298_K_Å": {"Os": 0.054, "Sb": 0.061}, "rms_displacement_along_one_axis_at_0_K_Å": {"Os": 0.026, "Sb": 0.031}, "rms_displacement_by_axis_at_298_K_Å": {"Os": {"a": 0.054, "b": 0.053, "c": 0.055}, "Sb": {"a": 0.059, "b": 0.061, "c": 0.063}}}, "structure": {"cell": {"a": 5.967, "b": 6.723, "c": 3.243}, "sites": [["Os", "2a", 0, 0, 0], ["Sb", "4g", 0.1819, 0.3589, 0]], "relaxed_in": "r²SCAN", "starting_structure": "a measured one from the Crystallography Open Database"}, "ground_state": {"method": "r²SCAN", "program": "dft", "energy_above_hull_meV_per_atom": 0, "magnetic_order": "none"}, "notes_on_the_results": {"notes": ["The zone's boundary is listed only where a wave doubles the cell. The softest mode there has 61% of its kinetic energy on Sb and 39% on Os, and moves the atoms mostly along c. Sb moves furthest.", "The spectrum has no gap wider than 6 cm⁻¹.", "The remaining notes are on the crystal's structure and ground state.", "Without spin–orbit coupling, a narrow gap in r²SCAN of a compound of Sb, Te, Hg or Tl can be too wide as well as too narrow."]}, "run_times": {"this_property": ["r²SCAN single point (6 atoms, 512 k-points): 17 s on 4 vCPUs (AMD EPYC).", "r²SCAN single point, 39 runs: from 12 s (6 atoms, 512 k-points) to 72 s (24 atoms, 128 k-points) on 16 vCPUs (AMD EPYC), summing to 21 min.", "r²SCAN DFPT permittivity and Born charges with their ground state (6 atoms, 168 k-points, 784-point k-mesh for the density and further k-points of its own for the field's response): 30 s on 16 vCPUs (AMD EPYC).", "phonopy, phonon spectrum and thermal properties from given force constants (6 atoms): 2 s on 4 vCPUs (Intel Xeon).", "phonopy, phonon density of states from given force constants (6 atoms): 1 s on 4 vCPUs (Intel Xeon).", "phonopy, phonon dispersion from given force constants (6 atoms): 1 s on 4 vCPUs (Intel Xeon).", "Together these used 5.8 vCPU-hours."]}}